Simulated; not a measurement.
{"formula": "KRh2SbP", "space_group": "I4mm", "property": "Mössbauer parameters", "of": {"nucleus": "121Sb"}, "method": {"name": "r²SCAN", "program": "dft", "known_error": "In our tests its isomer shifts missed 16 measured ones by 0.5 mm/s on average, and its quadrupole couplings missed 83 measured ones of various elements, three of them Sb's, by 10% in the median."}, "notes": ["The parameters are for atoms at rest. Velocities are for the γ ray of 37.13 keV. The coupling is eQVzz, for the ground level's tabulated quadrupole moment Q of −543 mb (Stone, IAEA, INDC(NDS)-0833, 2021).", "The isomer shift is against InSb, from the density at the nucleus by a straight line that is fitted to the measured shifts of 16 sites. In our tests that line put InSb itself at +0.47 mm/s, and not at zero. How well it ranks similar crystals hasn't been tested.", "Spin–orbit coupling is left out, which can move the gradients at and beside Sb. In our tests it moved some heavy elements' by next to nothing, and Bi's in Bi₂Se₃ by over half."], "values": {"sites": {"Sb": {"isomer_shift_mm_per_s": 0.16, "quadrupole_coupling_mm_per_s": 6.19, "Vzz_1e21_V_per_m2": -14.1, "asymmetry": 0, "Vzz_axis": "along c"}}}, "structure": {"cell": {"a": 4.006, "c": 14.141}, "sites": [["K", "2a", 0, 0, 0], ["Rh", "4b", 0, 0.5, 0.2166], ["Sb", "2a", 0, 0, 0.3356], ["P", "2a", 0, 0, 0.6378]], "relaxed_in": "r²SCAN", "starting_structure": "a calculated one from the Open Quantum Materials Database"}, "ground_state": {"method": "r²SCAN", "program": "dft", "energy_above_hull_meV_per_atom": 8, "magnetic_order": "none"}, "notes_on_the_results": {"notes": ["By Löwdin's projections, Sb's valence shell holds 1.68 s and 3.55 p electrons, of which the p orbital along the axis of Vzz holds 1.27 electrons, and the two across it 1.14 each on average. These counts move charge from anions to cations, so they compare only between sites with like neighbours, and to about 0.03 electron. In our tests an imbalance of under 0.2 electron followed the gradient poorly. In a few test crystals an s electron was worth about −19 mm/s of shift, and a p electron +1."]}, "run_times": {"this_property": ["r²SCAN single point with electric field gradients, 2 runs (5 atoms): 15 s (1,728 k-points) and 20 s (3,200 k-points) on 4 vCPUs (AMD EPYC).", "r²SCAN single point (5 atoms, 800 k-points): 13 s on 4 vCPUs (AMD EPYC).", "Together these used 3.2 vCPU-minutes."]}}